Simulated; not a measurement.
{"material": "Fd-3m NdPt₂(111) on Pm-3m ScPt₃(111)", "family": "joints between two conductors", "design": {"substrate": "ScPt3", "film": "NdPt2", "fit": 1}, "method": "One abrupt interface between two stoichiometric slabs in vacuum, at 0 K, with the film strained to the substrate. Indices are on the axes of each space group's standard setting. Each crystal was relaxed beforehand in r²SCAN+rVV10 in VASP. The learned potential PET-MAD ranked its faces and endings, and with D3 chose the arrangement, and but for magnetic metals and some other magnets set the film's thinning and inner displacements and each slab's far face, which DFT holds as they are. r²SCAN+rVV10 in our DFT code (PAW, 480 eV, dipole correction) relaxed up to 6 Å on each side of the interface, and the same atoms of each slab alone, for up to three pairs of endings. The values are those of the pair with the highest work of separation less the cost of its two cuts, which is the potential's less what the bare slabs gain in DFT.", "check_against_measurements": {"summary": "The works were compared with published values for 30 pairs. The 6 pairs of solid elements, whose values rest on estimated surface energies, were 0.27 J/m² off (root mean square), but the 24 of a metal on a carbide, nitride or boride, mostly measured as liquid drops and then raised by 28% (the median by which the solid metals' calculated surface energies exceed their liquids' measured surface tensions), were 1.3 J/m² too high on average, and their differences hardly beat predicting none (1.15 against 1.26 J/m²). The work functions of 41 faces, nearly all of elements, were 0.31 eV off, and 0.11 eV too low on average. Works between other compounds, and the distance, are unchecked. About a fifth of the library was added after this comparison: most of its magnets, ordered alloys and semimetals, every crystal of over 24 atoms, and those with Pr, Nd or a noble gas.", "properties": {"work of separation": {"bar": "missed, with an error in a change of 1.18 J/m², against a bar of 0.45 and 1.44 for predicting no change", "least_change_taken_as_resolved": "1.45 J/m²"}, "contact potential": {"bar": "missed, with an error in a change of 0.41 eV, against a bar of 0.30 and 0.82 for predicting no change", "least_change_taken_as_resolved": "0.45 eV"}}}, "warnings": ["The 4f electrons of Nd are held in the core, as for a trivalent atom, by pslibrary's PAW files with an added f projector that was set by agreement with VASP.", "Nothing tests how far the two crystals would react in time, or whether this interface could be grown. Other faces, endings or oxygen contents can give very different values."], "substrate": {"formula": "ScPt3", "space_group": "Pm-3m", "lattice_lengths_A": [3.973, 3.973, 3.973], "face": "(111)", "cells_in_the_ending": 1, "outer_planes_before_relaxing": "ScPt₃, ScPt₃ at 2.3 Å", "on_the_relaxed_bare_face": "each element's outermost atom lies at a depth of 0.0 Å for Sc and 0.1 Å for Pt", "bare_work_function_eV": 4.93}, "film": {"formula": "NdPt2", "space_group": "Fd-3m", "lattice_lengths_A": [7.74, 7.74, 7.74], "face": "(111)", "cells_in_the_ending": 1, "outer_planes_before_relaxing": "Pt, Nd at 0.6 Å, Pt₃ at 2.2 Å", "on_the_relaxed_bare_face": "each element's outermost atom lies at a depth of 0.0 Å for Pt and 0.4 Å for Nd", "note": "The lattice lengths are the unstrained crystal's, and the bare levels the strained film's.", "bare_work_function_eV": 3.93}, "fit": "1 cell of NdPt₂(111) on 1 of ScPt₃(111), with [01-1] along [10-1], in 27.3 Å² and 42 atoms; the film is strained by +2.7% and +2.7% in the plane and −2.2% along its normal", "values": {"work_of_separation_J_per_m2": 3.73, "shortest_distance_across_A": 2.7, "contact_potential_eV": -1.0}, "standard_errors": {"work_of_separation_J_per_m2": 0.03, "contact_potential_eV": 0.16, "shortest_distance_across_A": 0.02}, "definitions": {"work_of_separation_J_per_m2": "The energy to part the interface into two relaxed slabs, with the film still strained.", "shortest_distance_across_A": "The shortest distance between an atom of the substrate and one of the film.", "contact_potential_eV": "The film's work function less the substrate's, on the bare faces that join.", "standard_errors": "Rough allowances for tied endings, a field in a slab, charge in r²SCAN's bands or a semimetal's gap on the k-mesh. They aren't statistical, and leave out the method's own error."}, "search": ["the learned potential PET-MAD, with D3's dispersion, relaxed 48 placings of 3 pairs of endings, and has a work of separation of 3.77 J/m² for this one", "ScPt₃ ends, before relaxing and in one cell of its face, in ScPt₃, ScPt₃ at 2.3 Å", "NdPt₂ ends, before relaxing and in one cell of its face, in Pt, Nd at 0.6 Å, Pt₃ at 2.2 Å", "the potential has no spin, and was given La in place of Nd"], "other_endings": ["in the same DFT with NdPt₂ ending in Nd, Pt at 0.6 Å, Nd at 1.1 Å, Pt₃ at 2.8 Å, which ranks 0.09 J/m² behind: contact potential −1.31 eV and work of separation 3.66 J/m², with a bare work function of 3.61 eV for NdPt₂ and Nd–Pt nearest across (its joined cell's furthest atom, of Nd, moved 0.40 Å)", "in the same DFT with NdPt₂ ending in Nd, Pt₃ at 1.7 Å, which ranks 1.08 J/m² behind: contact potential −2.33 eV and work of separation 2.59 J/m², with a bare work function of 2.59 eV for NdPt₂ and Nd–Pt nearest across (its joined cell's furthest atom, of Nd, moved 0.20 Å)", "another pair of endings ties with the first, in this ranking or in the potential's alone, so its values could have come first"], "bonding": "shortest distance across 2.70 Å (Pt–Pt, the film's atom first); contacts within 1.17 times their covalent radii and 0.7 Å of both atoms' shortest: Pt–Pt 11.0 per nm² at 2.70–2.72 Å, Nd–Pt 11.0 per nm² at 2.96 Å", "structure": {"cell_A": [[5.619, 0.0, 0.0], [-2.81, 4.866, 0.0], [0.0, 0.0, 40.32]], "symbols": "Sc Pt Pt Pt Sc Pt Pt Pt Sc Pt Pt Pt Sc Pt Pt Pt Sc Pt Pt Pt Sc Pt Pt Pt Nd Pt Pt Pt Nd Pt Nd Pt Pt Pt Nd Pt Nd Pt Pt Pt Nd Pt", "substrate_atoms": 24, "positions_from_the_learned_potential_A": [[2.81, 1.63, 7.12], [-1.38, 4.04, 7.15], [-0.0, 1.66, 7.15], [1.38, 4.04, 7.15], [-0.0, 3.25, 9.39], [4.21, 0.82, 9.43], [2.81, 3.24, 9.43], [1.41, 0.82, 9.43], [0.0, 0.0, 11.7], [1.4, 2.43, 11.7], [2.81, 0.0, 11.7], [4.21, 2.43, 11.7], [2.81, 1.62, 14.0], [-1.4, 4.06, 14.0], [-0.0, 1.62, 14.0], [1.4, 4.06, 14.0], [0.01, 3.24, 16.26], [4.22, 0.81, 16.28], [2.81, 3.25, 16.28], [1.4, 0.81, 16.28], [-2.81, 4.86, 18.6], [1.4, 2.43, 18.57], [-0.0, 4.85, 18.57], [-1.39, 2.43, 18.57], [2.78, 4.85, 33.2], [-0.01, 4.84, 31.75], [1.39, 2.45, 31.74], [-1.38, 2.43, 31.74], [2.81, 4.86, 29.97], [2.81, 1.61, 29.54], [-0.0, 3.23, 29.01], [2.82, 3.24, 27.32], [4.21, 0.8, 27.32], [1.41, 0.8, 27.32], [0.0, 3.23, 25.62], [2.81, 4.85, 25.13], [2.81, 1.6, 24.48], [0.0, 1.61, 22.94], [-1.41, 4.04, 22.94], [1.41, 4.04, 22.94], [2.8, 1.62, 21.04], [-0.0, 3.23, 20.77]], "relaxed_positions_A": [[2.81, 1.63, 7.12], [-1.38, 4.04, 7.15], [-0.0, 1.66, 7.15], [1.38, 4.04, 7.15], [-0.0, 3.25, 9.39], [4.21, 0.82, 9.43], [2.81, 3.24, 9.43], [1.41, 0.82, 9.43], [0.0, 0.0, 11.7], [1.4, 2.43, 11.7], [2.81, 0.0, 11.7], [4.21, 2.43, 11.7], [2.81, 1.62, 14.0], [-1.4, 4.06, 14.0], [0.0, 1.62, 14.0], [1.4, 4.06, 14.0], [0.0, 3.24, 16.26], [4.22, 0.81, 16.29], [2.81, 3.24, 16.29], [1.41, 0.81, 16.29], [-2.8, 4.86, 18.57], [1.39, 2.44, 18.58], [0.01, 4.84, 18.59], [-1.38, 2.43, 18.59], [2.78, 4.85, 33.09], [-0.01, 4.84, 31.63], [1.39, 2.45, 31.63], [-1.38, 2.43, 31.63], [2.81, 4.86, 29.85], [2.81, 1.61, 29.43], [-0.0, 3.23, 28.9], [2.82, 3.24, 27.21], [4.21, 0.8, 27.21], [1.41, 0.8, 27.2], [0.01, 3.23, 25.53], [2.82, 4.85, 25.05], [2.82, 1.61, 24.44], [-0.0, 1.62, 22.91], [-1.41, 4.05, 22.9], [1.4, 4.05, 22.91], [2.8, 1.62, 21.05], [-0.0, 3.24, 20.77]], "largest_force_eV_per_A": 0.017}, "run_times": ["structure search with the learned potential PET-MAD and D3 (42 atoms): 113 s on 16 vCPUs (AMD EPYC).", "r²SCAN+rVV10 relaxation of a slab in our DFT code, 5 runs (18 to 42 atoms): 73 to 279 s each on 16 vCPUs (Intel Xeon).", "r²SCAN+rVV10 single point of a slab in our DFT code, 5 runs (18 to 42 atoms): 57 to 244 s each on 16 vCPUs (Intel Xeon).", "r²SCAN+rVV10 relaxation of a slab in our DFT code (18 atoms): 175 s on 16 vCPUs (Intel Xeon).", "r²SCAN+rVV10 single point of a slab in our DFT code, 2 runs (18 atoms): 119 to 123 s each on 16 vCPUs (Intel Xeon).", "r²SCAN+rVV10 relaxation of a slab in our DFT code (18 atoms): 408 s on 16 vCPUs (Intel Xeon)."]}